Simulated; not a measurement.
{"formula": "C14H12ClNO2S", "space_group": "P-1", "property": "effective masses", "method": {"name": "r²SCAN+rVV10 without spin–orbit coupling or phonons, as the bare bands' conductivity masses, averaged over each edge's carriers at 300 K", "program": "The DFT code and BoltzTraP2 26.3.1"}, "notes": ["A carrier's mass is the harmonic mean over directions.", "The distance to the next band is the least at one k-point, among the states within 0.1 eV of the edge.", "A density-of-states mass gives the effective density of states at 300 K, and can lie under the conductivity mass where a band isn't parabolic.", "Coordinates of k are in the reciprocal axes of the conventional cell.", "The remaining notes are on the crystal's structure and ground state.", "In a crystal of molecules, the gap in r²SCAN+rVV10 was typically 35 to 45% narrower than by G₀W₀ in our tests."], "caution": "Some of these results are doubtful; see the notes after them.", "structure": {"cell": {"a": 7.429, "b": 7.748, "c": 11.684, "alpha": 82.71, "beta": 74.93, "gamma": 78.23}, "sites": [["C", "2i", 0.0714, 0.2535, 0.0156], ["C", "2i", 0.1122, 0.3334, 0.1038], ["C", "2i", 0.2202, 0.1807, 0.9263], ["C", "2i", 0.191, 0.769, 0.3757], ["C", "2i", 0.1945, 0.9411, 0.326], ["C", "2i", 0.2146, 0.5681, 0.779], ["C", "2i", 0.2305, 0.7199, 0.4873], ["C", "2i", 0.2387, 0.0653, 0.3856], ["C", "2i", 0.276, 0.8436, 0.5469], ["C", "2i", 0.2791, 0.0153, 0.4957], ["C", "2i", 0.3015, 0.3415, 0.1003], ["C", "2i", 0.3275, 0.4788, 0.6676], ["C", "2i", 0.4072, 0.184, 0.9226], ["C", "2i", 0.4471, 0.2651, 0.0102], ["H", "2i", 0.0268, 0.4489, 0.2621], ["H", "2i", 0.0732, 0.7513, 0.9826], ["H", "2i", 0.159, 0.6725, 0.3279], ["H", "2i", 0.162, 0.9785, 0.2399], ["H", "2i", 0.2426, 0.1996, 0.3467], ["H", "2i", 0.3091, 0.8101, 0.6328], ["H", "2i", 0.3144, 0.1103, 0.5431], ["H", "2i", 0.3597, 0.3367, 0.6915], ["H", "2i", 0.4621, 0.5261, 0.6378], ["H", "2i", 0.469, 0.4178, 0.1773], ["H", "2i", 0.4078, 0.7292, 0.9914], ["H", "2i", 0.5202, 0.1245, 0.8524], ["O", "2i", 0.3304, 0.4254, 0.1866], ["O", "2i", 0.2998, 0.6121, 0.8454], ["N", "2i", 0.0249, 0.592, 0.8001], ["S", "2i", 0.2169, 0.4993, 0.5453], ["Cl", "2i", 0.168, 0.085, 0.814]], "relaxed_in": "r²SCAN+rVV10", "starting_structure": "a measured one from the Crystallography Open Database"}, "values": {"electron_mass_mₑ": 2.9, "electron_masses_by_direction_mₑ": {"at 5° from a": 1.6, "at 6° from the normal to the ac plane": 3.0, "at 2° from the normal to the ab plane": 19}, "electron_density_of_states_mass_mₑ": 3.1, "effective_density_of_conduction_states_at_300_K_per_cm3": 1.4e+20, "conduction_bottom_at": "zone-boundary point k = (0.5, 0.5, 0.5)", "distance_to_the_next_conduction_band_eV": 0.22, "hole_mass_mₑ": 10, "hole_masses_by_direction_mₑ": {"at 10° from the normal to the bc plane": 6.0, "at 13° from [01−1]": 11, "at 19° from b": 25}, "hole_density_of_states_mass_mₑ": 6.5, "effective_density_of_valence_states_at_300_K_per_cm3": 4.2e+20, "valence_top_at": "zone-boundary point k = (0, 0, 0.5)", "distance_to_the_next_valence_band_eV": 0.0}, "ground_state": {"method": "r²SCAN+rVV10", "program": "dft", "energy_above_hull_meV_per_atom": 222, "magnetic_order": "none"}, "notes_on_the_results": {"notes": ["The remaining notes are on the crystal's structure and ground state.", "Its volume ends 7% smaller than in the measured structure from which it began. The calculation leaves out thermal and zero-point expansion."], "on_the_method": {"known_error": "We have no test on crystals of molecules or on bands as narrow as its holes', whose masses depend strongly on the functional, and whose real carriers often hop as small polarons."}}, "run_times": {"this_property": ["r²SCAN+rVV10 single point with band energies, 5 runs (62 atoms, 18 k-points): from 8 s (bands at 27 k-points) to 82 s (bands at 320 k-points) on 16 vCPUs, summing to 4.0 min.", "BoltzTraP2, band interpolation and Boltzmann transport (62 atoms, 7 bands, 320 irreducible k-points): 4 s on 4 vCPUs (Intel Xeon).", "Together these used 65 vCPU-minutes."]}}